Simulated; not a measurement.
{"material": "amorphous Si₅₆Al₂₄B₂₀ oxynitride with 49% N", "nominal_atomic_percent": {"Al": 9.88, "B": 8.23, "N": 28.83, "O": 30.01, "Si": 23.05}, "how_its_cells_were_made": "The learned potential PET-MAD-S 1.6 cooled 6 melts of about 99 atoms (starting temperature 4200 to 4500 K) at 120 K/ps, with its pressure corrected to DFT's, to 45% of their starting temperature, and then to 300 K in a few ps. VASP, in r²SCAN+rVV10 without spin, then relaxed each glass's atoms and volume at 0 K. Springs kept the hot anions from pairing. So fast a quench leaves more disorder than a real glass has, and the composition may really crystallise or unmix.", "caution": "Some of these results are doubtful; see the notes after them.", "cells": 6, "density": {"method": "The volume that VASP's r²SCAN+rVV10 gave after the learned potential's quench.", "known_error": "It was 4% from the measured density (root mean square) in 45 oxide glasses and dense films.", "g_per_cm3": 2.63}, "thermal_conductivity": {"method": "Calculated by the harmonic theory of Allen and Feldman, in r²SCAN+rVV10 without spin, by our plane-wave PAW DFT code. That relaxed each cell's atoms again at its volume, to 0.003 eV/Å, and found its force constants by perturbation theory, at 500 eV and Γ. They were interpolated to 4×4×4 wavevectors, with the long-ranged forces of the Born charges. A mode's diffusivity sums its couplings to the others by the heat flux, and we gave that sum's delta function a Gaussian's standard deviation of 1.7 to 1.8 meV, which is four spacings of the lower half of the modes. The modes have Bose–Einstein statistics, and the structure is frozen at every temperature. Anharmonicity, the long free paths of sound waves, any electrons' heat and a film's interfaces are left out.", "known_error": "It usually reads low, and it failed its check on films. For about 55 bulk oxide glasses at room temperature, it gave a median 0.8 of the measured value, and 0.65 to 1.1 for eight in ten. About a quarter of those were measured as diffusivities, which we multiplied by our own heat capacities. For 19 oxide and nitride films the median was 0.8 too, but that range was 0.5 to 1.6, and it predicted the changes between one laboratory's films no better than assuming none. In–Zn and In–Ga–Zn oxides read 0.45 to 0.75, and no oxide of Hf or Zr could be checked. Other temperatures are nearly unchecked, and the cold values can be much lower still, as Si₃N₄'s was at 100 K.", "numerical_tests": "In tests on three to fourteen oxide cells each, other k-points, a higher cutoff or HSE06 moved the value at 300 K by under 2%. Twice the atoms moved Al₂O₃'s by 2%, and SiO₂'s by −1 ± 8%. VASP's force constants, with our own sum, agreed within 3% in two cells.", "cautions": ["Some of these results are doubtful; see the notes after them."], "at_300_k_w_per_m_k": 1.08, "its_standard_error_over_the_cells": 0.03, "by_cell_at_300_k_w_per_m_k": {"1": 1.1, "2": 1.02, "3": 1.15, "4": 0.953, "5": 1.05, "6": 1.17}, "thermal_diffusivity_at_300_k_mm2_per_s": 0.545, "by_temperature_w_per_m_k": {"100 K": 0.432, "150 K": 0.667, "200 K": 0.844, "250 K": 0.976, "300 K": 1.08, "400 K": 1.21, "500 K": 1.29, "600 K": 1.35}, "notes_on_the_results": {"cautions": ["In cell 6, halving or doubling the Gaussian changes the value at 100 K by 11%."]}}, "minimum_thermal_conductivity": {"method": "Cahill and Pohl's formula, for comparison, with the speeds of sound from Voigt's averages of VASP's r²SCAN+rVV10 elastic constants. For those a learned potential proposed how the ions follow a strain.", "known_error": "For about 75 oxides and nitrides, the value at 300 K was a median 1.0 times the measured one, and 0.7 to 1.6 for eight in ten. Such cells' Young's moduli average about a fifth under the measured ones, so the speeds are probably a tenth low.", "longitudinal_and_transverse_speeds_km_per_s": [7.91, 4.55], "at_300_k_w_per_m_k": 1.4, "at_high_temperature_w_per_m_k": 1.8}, "thermodynamics": {"method": "Our harmonic sums over the same r²SCAN+rVV10 modes of our DFT code, at constant volume.", "known_error": "They weren't checked against measurements. They leave out anharmonicity, expansion, the glass transition and the configurational entropy.", "heat_capacity_j_per_g_k": {"100 K": 0.216, "150 K": 0.376, "200 K": 0.519, "250 K": 0.644, "300 K": 0.749, "400 K": 0.909, "500 K": 1.02, "600 K": 1.09}, "vibrational_entropy_at_300_k_j_per_k_and_mole_of_atoms": 11.7, "zero_point_energy_mev_per_atom": 110.0}, "vibrations": {"method": "Our sums over the same harmonic r²SCAN+rVV10 modes and Allen–Feldman diffusivities of our DFT code, with the cells pooled. A participation ratio is 1 where all atoms share a mode's energy equally.", "known_error": "They weren't checked against measurements. In four cells of various glasses, VASP's wavenumbers agreed within about 5 cm⁻¹ (root mean square). So small a cell describes the lowest band poorly, and overstates a localised mode's participation ratio.", "columns": ["per cent of the modes", "their mean diffusivity in mm²/s", "per cent of the conductivity at 300 K", "their mean participation ratio at Γ", "per cent of the infrared intensity at Γ, by the Born charges of every cell"], "by_wavenumber_per_cm": {"0 to 100": [2.4, 1.254, 9.7, 0.32, 0.1], "100 to 200": [9.5, 0.757, 22.3, 0.44, 0.8], "200 to 300": [12.1, 0.659, 22.8, 0.44, 1.6], "300 to 400": [12.3, 0.578, 18.4, 0.47, 3.2], "400 to 500": [11.0, 0.449, 11.0, 0.44, 6.3], "500 to 600": [8.4, 0.387, 6.1, 0.4, 5.1], "600 to 700": [8.8, 0.306, 4.1, 0.33, 8.0], "700 to 800": [8.0, 0.247, 2.4, 0.3, 10.2], "800 to 900": [6.4, 0.175, 1.1, 0.2, 12.2], "900 to 1000": [6.3, 0.18, 0.8, 0.16, 16.1], "1000 to 1100": [6.3, 0.208, 0.7, 0.16, 12.9], "1100 to 1200": [3.9, 0.212, 0.3, 0.12, 8.3], "1200 to 1300": [2.2, 0.161, 0.1, 0.07, 5.3], "1300 to 1400": [1.2, 0.089, 0.0, 0.04, 3.2], "1400 to 1500": [0.7, 0.058, 0.0, 0.04, 2.3], "1500 to 1600": [0.2, 0.07, 0.0, 0.02, 0.9], "1700 to 1800": [0.1, 0.072, 0.0, 0.02, 0.8], "1800 to 1900": [0.3, 0.048, 0.0, 0.02, 1.2], "1900 to 2000": [0.1, 0.026, 0.0, 0.02, 0.7], "2000 to 2100": [0.1, 0.167, 0.0, 0.03, 0.9]}}, "dielectric_response": {"method": "Perturbation theory in r²SCAN+rVV10 by our DFT code, on a shifted 2×2×2 mesh, with the ions' part from the harmonic modes at Γ. One soft mode can dominate that part in a cell, so these are medians over every cell.", "known_error": "These weren't themselves checked against measurements. In 356 oxide cells both constants were a median 2% above those of a method in VASP, whose static constant erred by about 25% against measured oxides. That one was 1.6 to 1.8 times too high for five of nine films with much La or Zr, and only 0.4 to 0.6 of the four highest measured constants, those of Nb₂O₅, SrTa₂O₆, LaLuO₃ and a bismuth borate.", "electronic_dielectric_constant": 3.09, "static_dielectric_constant": 6.92, "mean_born_charges_e": {"Al": 2.72, "B": 2.03, "N": -2.17, "O": -1.84, "Si": 3.19}}, "notes_on_the_results": {"caution": ["In these cells, as last relaxed in r²SCAN+rVV10 by our DFT code, boron has only two neighbours within 2 Å at 9 of 49 sites. The learned potential's fast quench often leaves such atoms, which a real glass needn't have. In r²SCAN+rVV10, cells with them typically have a harmonic mode at 1,800 to 2,100 cm⁻¹, which cells without them lack."]}, "run_times": ["r²SCAN+rVV10 relaxation, perturbation theory with a field and Allen–Feldman sums in our DFT code, 6 runs (97 to 102 atoms): 324 to 405 s each on 16 vCPUs (AMD EPYC)."]}